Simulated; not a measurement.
{"series": "A free film of a compound in the phase monoclinic (P2₁/c) with (-101) faces, 8 layers of cations thick, at its crystal's own lattice, with 3 × (H2O taken up) on each face of the cell", "what_changes": "the compound", "about": "These values are gathered from the members' own records, and the series may have further members that aren't given here. A pair of members is compared in the methods that have both. The methods disagree on it if two put it in opposite orders, each by more than any stated margin, and it's otherwise too close to tell if one is within that margin. Signs are counted likewise. A percentage is null where the mean size is within the margin. Agreement between methods doesn't show that they're right.", "quantities": [{"quantity": "the mean surface energy of its two faces, against free H2O at 0 K, in J/m²", "methods_and_checks": ["Single points, in VASP unless another code is named, on r²SCAN+rVV10 structures that the learned potential PET-MAD searched, at 0 K with static nuclei. One-shot HSE06 is HSE06's energy and levels on r²SCAN+rVV10's orbitals, without self-consistency. r²SCAN+rVV10's adsorption energies of water, with no vibrations, against 10 heats measured on oxides' powders: 39% off on average (our mark is 25%), and 10 are too large in size; the changes between them are 59% off (mark 50%), and 26 of 33 go the right way. This missed our marks. r²SCAN+rVV10's adsorption energies of water and ammonia, with no vibrations, against 6 from thermal desorption off single faces of TiO2 and MgO: 24% off on average (our mark is 25%), and 5 are too large in size; the changes between them are 40% off (mark 50%), and 6 of 6 go the right way. This met our marks. r²SCAN+rVV10's surface energies with water, against 7 measured on powders: 62% off on average (our mark is 25%), and 0 are too large in size; the changes between them are 92% off (mark 50%), and 13 of 17 go the right way. This missed our marks. A search with twice the effort, from another seed, found a lower form, by over 0.02 J/m², in 3 of 34 films with an ending or moved ions that keep their phase. The largest gain was 0.09 J/m², or 8% of their mean surface energy. The records give the forms so found, but a film with no such start may have missed as much."], "members": [{"member": "HfO2", "r²SCAN+rVV10": -0.272, "r²SCAN": -0.322, "PBEsol": -0.377, "LDA": -0.698, "one-shot HSE06": -0.207}, {"member": "ZrO2", "r²SCAN+rVV10": -0.281, "r²SCAN": -0.324, "PBEsol": -0.365, "LDA": -0.667, "one-shot HSE06": -0.21}, {"member": "Hf0.5Zr0.5O2", "note": "The bare film that its change counts from lies on another cut of the crystal, so that change includes rearranging the film from one cut to the other.", "r²SCAN+rVV10": -0.282, "r²SCAN": -0.33, "PBEsol": -0.373, "LDA": -0.683, "one-shot HSE06": -0.217}], "agreement": {"margin": 0.02, "all methods": {"on_each_member's_sign": {"agree": 3, "disagree": 0}, "on_each_pair's_order": {"agree": 0, "disagree": 0, "too_close_to_tell": 3}}, "r²SCAN against r²SCAN+rVV10": {"on_each_member's_sign": {"agree": 3, "disagree": 0}, "on_each_pair's_order": {"agree": 0, "disagree": 0, "too_close_to_tell": 3}, "mean_difference": -0.047, "mean_absolute_difference_as_percent_of_the_mean_size": 16.9, "mean_absolute_difference_in_changes_between_members_as_percent_of_their_mean_size": null}, "PBEsol against r²SCAN+rVV10": {"on_each_member's_sign": {"agree": 3, "disagree": 0}, "on_each_pair's_order": {"agree": 0, "disagree": 0, "too_close_to_tell": 3}, "mean_difference": -0.0933, "mean_absolute_difference_as_percent_of_the_mean_size": 33.5, "mean_absolute_difference_in_changes_between_members_as_percent_of_their_mean_size": null}, "LDA against r²SCAN+rVV10": {"on_each_member's_sign": {"agree": 3, "disagree": 0}, "on_each_pair's_order": {"agree": 0, "disagree": 0, "too_close_to_tell": 3}, "mean_difference": -0.404, "mean_absolute_difference_as_percent_of_the_mean_size": 145.3, "mean_absolute_difference_in_changes_between_members_as_percent_of_their_mean_size": null}, "one-shot HSE06 against r²SCAN+rVV10": {"on_each_member's_sign": {"agree": 3, "disagree": 0}, "on_each_pair's_order": {"agree": 0, "disagree": 0, "too_close_to_tell": 3}, "mean_difference": 0.067, "mean_absolute_difference_as_percent_of_the_mean_size": 24.1, "mean_absolute_difference_in_changes_between_members_as_percent_of_their_mean_size": null}}}, {"quantity": "the film's energy over the compound's usual crystal, against free H2O at 0 K, in meV per cation", "methods_and_checks": ["Single points, in VASP unless another code is named, on r²SCAN+rVV10 structures that the learned potential PET-MAD searched, at 0 K with static nuclei. One-shot HSE06 is HSE06's energy and levels on r²SCAN+rVV10's orbitals, without self-consistency. r²SCAN+rVV10's adsorption energies of water, with no vibrations, against 10 heats measured on oxides' powders: 39% off on average (our mark is 25%), and 10 are too large in size; the changes between them are 59% off (mark 50%), and 26 of 33 go the right way. This missed our marks. r²SCAN+rVV10's adsorption energies of water and ammonia, with no vibrations, against 6 from thermal desorption off single faces of TiO2 and MgO: 24% off on average (our mark is 25%), and 5 are too large in size; the changes between them are 40% off (mark 50%), and 6 of 6 go the right way. This met our marks. r²SCAN+rVV10's surface energies with water, against 7 measured on powders: 62% off on average (our mark is 25%), and 0 are too large in size; the changes between them are 92% off (mark 50%), and 13 of 17 go the right way. This missed our marks. A search with twice the effort, from another seed, found a lower form, by over 0.02 J/m², in 3 of 34 films with an ending or moved ions that keep their phase. The largest gain was 0.09 J/m², or 8% of their mean surface energy. The records give the forms so found, but a film with no such start may have missed as much."], "members": [{"member": "HfO2", "r²SCAN+rVV10": -73.6, "r²SCAN": -87.1, "PBEsol": -102.0, "LDA": -188.8, "one-shot HSE06": -56.1}, {"member": "ZrO2", "r²SCAN+rVV10": -77.4, "r²SCAN": -89.5, "PBEsol": -100.6, "LDA": -184.0, "one-shot HSE06": -58.1}, {"member": "Hf0.5Zr0.5O2", "note": "The bare film that its change counts from lies on another cut of the crystal, so that change includes rearranging the film from one cut to the other.", "r²SCAN+rVV10": -77.2, "r²SCAN": -90.2, "PBEsol": -102.0, "LDA": -186.6, "one-shot HSE06": -59.4}], "agreement": {"margin": 3.0, "all methods": {"on_each_member's_sign": {"agree": 3, "disagree": 0}, "on_each_pair's_order": {"agree": 0, "disagree": 1, "too_close_to_tell": 2}}, "r²SCAN against r²SCAN+rVV10": {"on_each_member's_sign": {"agree": 3, "disagree": 0}, "on_each_pair's_order": {"agree": 1, "disagree": 0, "too_close_to_tell": 2}, "mean_difference": -12.9, "mean_absolute_difference_as_percent_of_the_mean_size": 16.9, "mean_absolute_difference_in_changes_between_members_as_percent_of_their_mean_size": null}, "PBEsol against r²SCAN+rVV10": {"on_each_member's_sign": {"agree": 3, "disagree": 0}, "on_each_pair's_order": {"agree": 0, "disagree": 0, "too_close_to_tell": 3}, "mean_difference": -25.5, "mean_absolute_difference_as_percent_of_the_mean_size": 33.5, "mean_absolute_difference_in_changes_between_members_as_percent_of_their_mean_size": null}, "LDA against r²SCAN+rVV10": {"on_each_member's_sign": {"agree": 3, "disagree": 0}, "on_each_pair's_order": {"agree": 0, "disagree": 1, "too_close_to_tell": 2}, "mean_difference": -110.0, "mean_absolute_difference_as_percent_of_the_mean_size": 145.1, "mean_absolute_difference_in_changes_between_members_as_percent_of_their_mean_size": null}, "one-shot HSE06 against r²SCAN+rVV10": {"on_each_member's_sign": {"agree": 3, "disagree": 0}, "on_each_pair's_order": {"agree": 1, "disagree": 0, "too_close_to_tell": 2}, "mean_difference": 18.2, "mean_absolute_difference_as_percent_of_the_mean_size": 23.9, "mean_absolute_difference_in_changes_between_members_as_percent_of_their_mean_size": null}}}, {"quantity": "the film's gap, in eV", "methods_and_checks": ["Single points, in VASP unless another code is named, on r²SCAN+rVV10 structures that the learned potential PET-MAD searched, at 0 K with static nuclei. One-shot HSE06 is HSE06's energy and levels on r²SCAN+rVV10's orbitals, without self-consistency. The crystals' ionisation energies in HSE06, one-shot or self-consistent, against 9 from photoemission on oxides and GaN: 7% off on average (our mark is 10%), and 3 are too large in size; the changes between them are 71% off (mark 50%), and 24 of 27 go the right way. This missed our marks. A search with twice the effort, from another seed, found a lower form, by over 0.02 J/m², in 3 of 34 films with an ending or moved ions that keep their phase. The largest gain was 0.09 J/m², or 8% of their mean surface energy. The records give the forms so found, but a film with no such start may have missed as much. With hydrogen on the faces, the levels depend on which of several nearly tied arrangements is lowest. In 33 of our first 94 watered films with several forms, those within 0.1 eV of each other differed by over 0.5 eV in the vacuum's step, and by up to 1.9 eV, or 30% of an ionisation energy. One-shot gaps are wider than self-consistent ones by 10% in TiO2, 32% in CeO2, and within 5% of them in our other compounds that had both."], "members": [{"member": "HfO2", "r²SCAN+rVV10": 4.7, "one-shot HSE06": 5.9}, {"member": "ZrO2", "r²SCAN+rVV10": 4.33, "one-shot HSE06": 5.51}, {"member": "Hf0.5Zr0.5O2", "note": "The bare film that its change counts from lies on another cut of the crystal, so that change includes rearranging the film from one cut to the other.", "r²SCAN+rVV10": 4.4, "one-shot HSE06": 5.59}], "agreement": {"margin": 0.05, "one-shot HSE06 against r²SCAN+rVV10": {"on_each_member's_sign": {"agree": 3, "disagree": 0}, "on_each_pair's_order": {"agree": 3, "disagree": 0}, "mean_difference": 1.19, "mean_absolute_difference_as_percent_of_the_mean_size": 26.6, "mean_absolute_difference_in_changes_between_members_as_percent_of_their_mean_size": 5.4}}}, {"quantity": "the crystal's ionisation energy through the film's faces, as their mean, in eV", "methods_and_checks": ["Single points, in VASP unless another code is named, on r²SCAN+rVV10 structures that the learned potential PET-MAD searched, at 0 K with static nuclei. One-shot HSE06 is HSE06's energy and levels on r²SCAN+rVV10's orbitals, without self-consistency. The crystals' ionisation energies in HSE06, one-shot or self-consistent, against 9 from photoemission on oxides and GaN: 7% off on average (our mark is 10%), and 3 are too large in size; the changes between them are 71% off (mark 50%), and 24 of 27 go the right way. This missed our marks. A search with twice the effort, from another seed, found a lower form, by over 0.02 J/m², in 3 of 34 films with an ending or moved ions that keep their phase. The largest gain was 0.09 J/m², or 8% of their mean surface energy. The records give the forms so found, but a film with no such start may have missed as much. With hydrogen on the faces, the levels depend on which of several nearly tied arrangements is lowest. In 33 of our first 94 watered films with several forms, those within 0.1 eV of each other differed by over 0.5 eV in the vacuum's step, and by up to 1.9 eV, or 30% of an ionisation energy. One-shot gaps are wider than self-consistent ones by 10% in TiO2, 32% in CeO2, and within 5% of them in our other compounds that had both."], "members": [{"member": "HfO2", "r²SCAN+rVV10": 6.31, "one-shot HSE06": 7.05}, {"member": "ZrO2", "r²SCAN+rVV10": 6.4, "one-shot HSE06": 7.13}, {"member": "Hf0.5Zr0.5O2", "note": "The bare film that its change counts from lies on another cut of the crystal, so that change includes rearranging the film from one cut to the other.", "r²SCAN+rVV10": 6.36, "one-shot HSE06": 7.09}], "agreement": {"margin": 0.05, "one-shot HSE06 against r²SCAN+rVV10": {"on_each_member's_sign": {"agree": 3, "disagree": 0}, "on_each_pair's_order": {"agree": 1, "disagree": 0, "too_close_to_tell": 2}, "mean_difference": 0.733, "mean_absolute_difference_as_percent_of_the_mean_size": 11.5, "mean_absolute_difference_in_changes_between_members_as_percent_of_their_mean_size": 11.1}}}, {"quantity": "the energy of the change from the bare film, against free H2O at 0 K, in eV for each (H2O taken up)", "methods_and_checks": ["Single points, in VASP unless another code is named, on r²SCAN+rVV10 structures that the learned potential PET-MAD searched, at 0 K with static nuclei. One-shot HSE06 is HSE06's energy and levels on r²SCAN+rVV10's orbitals, without self-consistency. r²SCAN+rVV10's adsorption energies of water, with no vibrations, against 10 heats measured on oxides' powders: 39% off on average (our mark is 25%), and 10 are too large in size; the changes between them are 59% off (mark 50%), and 26 of 33 go the right way. This missed our marks. r²SCAN+rVV10's adsorption energies of water and ammonia, with no vibrations, against 6 from thermal desorption off single faces of TiO2 and MgO: 24% off on average (our mark is 25%), and 5 are too large in size; the changes between them are 40% off (mark 50%), and 6 of 6 go the right way. This met our marks. r²SCAN+rVV10's surface energies with water, against 7 measured on powders: 62% off on average (our mark is 25%), and 0 are too large in size; the changes between them are 92% off (mark 50%), and 13 of 17 go the right way. This missed our marks. A search with twice the effort, from another seed, found a lower form, by over 0.02 J/m², in 3 of 34 films with an ending or moved ions that keep their phase. The largest gain was 0.09 J/m², or 8% of their mean surface energy. The records give the forms so found, but a film with no such start may have missed as much."], "members": [{"member": "HfO2", "r²SCAN+rVV10": -1.531, "r²SCAN": -1.398, "PBEsol": -1.351, "LDA": -1.74, "one-shot HSE06": -1.212}, {"member": "ZrO2", "r²SCAN+rVV10": -1.424, "r²SCAN": -1.317, "PBEsol": -1.256, "LDA": -1.607, "one-shot HSE06": -1.161}, {"member": "Hf0.5Zr0.5O2", "note": "The bare film that its change counts from lies on another cut of the crystal, so that change includes rearranging the film from one cut to the other.", "r²SCAN+rVV10": -1.464, "r²SCAN": -1.354, "PBEsol": -1.295, "LDA": -1.648, "one-shot HSE06": -1.189}], "agreement": {"margin": 0.03, "all methods": {"on_each_member's_sign": {"agree": 3, "disagree": 0}, "on_each_pair's_order": {"agree": 1, "disagree": 0, "too_close_to_tell": 2}}, "r²SCAN against r²SCAN+rVV10": {"on_each_member's_sign": {"agree": 3, "disagree": 0}, "on_each_pair's_order": {"agree": 3, "disagree": 0}, "mean_difference": 0.117, "mean_absolute_difference_as_percent_of_the_mean_size": 7.9, "mean_absolute_difference_in_changes_between_members_as_percent_of_their_mean_size": 24.3}, "PBEsol against r²SCAN+rVV10": {"on_each_member's_sign": {"agree": 3, "disagree": 0}, "on_each_pair's_order": {"agree": 3, "disagree": 0}, "mean_difference": 0.172, "mean_absolute_difference_as_percent_of_the_mean_size": 11.7, "mean_absolute_difference_in_changes_between_members_as_percent_of_their_mean_size": 11.2}, "LDA against r²SCAN+rVV10": {"on_each_member's_sign": {"agree": 3, "disagree": 0}, "on_each_pair's_order": {"agree": 3, "disagree": 0}, "mean_difference": -0.192, "mean_absolute_difference_as_percent_of_the_mean_size": 13.0, "mean_absolute_difference_in_changes_between_members_as_percent_of_their_mean_size": 24.3}, "one-shot HSE06 against r²SCAN+rVV10": {"on_each_member's_sign": {"agree": 3, "disagree": 0}, "on_each_pair's_order": {"agree": 1, "disagree": 0, "too_close_to_tell": 2}, "mean_difference": 0.286, "mean_absolute_difference_as_percent_of_the_mean_size": 19.4, "mean_absolute_difference_in_changes_between_members_as_percent_of_their_mean_size": 52.3}}}, {"quantity": "the mean surface stress, in N/m", "methods_and_checks": ["Single points, in VASP unless another code is named, on r²SCAN+rVV10 structures that the learned potential PET-MAD searched, at 0 K with static nuclei. One-shot HSE06 is HSE06's energy and levels on r²SCAN+rVV10's orbitals, without self-consistency. It hasn't been checked against measurements. A search with twice the effort, from another seed, found a lower form, by over 0.02 J/m², in 3 of 34 films with an ending or moved ions that keep their phase. The largest gain was 0.09 J/m², or 8% of their mean surface energy. The records give the forms so found, but a film with no such start may have missed as much."], "members": [{"member": "HfO2", "r²SCAN+rVV10": 0.38}, {"member": "ZrO2", "r²SCAN+rVV10": 0.52}, {"member": "Hf0.5Zr0.5O2", "note": "The bare film that its change counts from lies on another cut of the crystal, so that change includes rearranging the film from one cut to the other.", "r²SCAN+rVV10": 0.44}]}]}